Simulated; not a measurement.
{"subject": "Diffusion of one Nb adatom at a close-packed step of Ag(100)", "series": ["Adatoms at a close-packed step of Ag(100), in which the adatom changes", "Nb adatoms at a close-packed step of metals' fcc (100) faces, in which the substrate's metal changes"], "substrate": "The cell has Ag₈₀ and one adatom, in 11.53 × 13.21 Å at 84°, and is 24.0 Å high. It was cut from the fcc crystal (a = 4.077 Å in r²SCAN+rVV10), with close-packed rows along x, and its lowest 40 atoms are held. The slab is the vicinal (9 1 1) face, whose straight steps have no kinks and lie only four or five rows apart. The clean slab was relaxed in each semilocal method, also from one random shake, which found nothing lower by over 0.02 eV. No other reconstruction was tried, whatever the real face does.", "method": {"r²SCAN+rVV10": "Plane-wave PAW in the DFT code, with a cutoff of 450 eV (the middle of a smooth one), 3 × 3 k-points centred on Γ, Gaussian smearing of 0.15 eV extrapolated to zero, and a dipole correction. Spin is collinear, with a free moment. Each site and saddle is converged to 0.03 eV/Å on DFT's own forces, and each saddle's DFT curvature along its path is negative or nearly zero, unless a doubt says otherwise. Forces had an SCF tolerance of 1e-6 eV an atom, which is looser than the default. Each energy had the default, and the program's search for lower electronic states.", "PBEsol": "Converged in the same way at its own lattice constant (-0.6%), with a cutoff of 420 eV. Its points began at r²SCAN+rVV10's, and it had no search of its own for other sites or paths.", "RPBE": "Converged in the same way at its own lattice constant (+3.3%), with a cutoff of 420 eV. Its points began at r²SCAN+rVV10's, and it had no search of its own for other sites or paths.", "search": "The learned potential PET-MAD-S v1.6.0 and then PET-OMat-S v1.0.0, corrected to this case's 32 r²SCAN+rVV10 points, proposed the structures. From 19 unlike places it found 4 sites and traced 6 paths between sites, and 1 exchange with one surface atom, of which DFT followed the lowest if it came within about 0.6 eV of the hops. Every energy here is DFT's, but which sites a saddle joins, and the stability of each point in other directions, rest on that corrected potential.", "left_out": "The energies have no zero-point or thermal part, and no spin–orbit coupling. The cell is neutral, and the surface has no defects but those named."}, "known_errors": ["Against 5 measured barriers along steps, r²SCAN+rVV10's median error is 35% (0.27 eV), and against 10 measured Ehrlich–Schwoebel barriers it is 0.15 eV (120% of their mean size), with 0.68 eV the worst. PBEsol's are 39% and 136%, and RPBE's 30% and 98%. Always guessing the median measured value would err by 18% and 0.05 eV (44%), so both miss our marks. It was noticed afterwards that one measured descent probably counts from a trap at the step's brink. Counted so, r²SCAN+rVV10's median error falls to 0.10 eV (85%), which still misses. Real steps have kinks, at which descent can be easier. On flat faces, mostly of metals, r²SCAN+rVV10's barriers have a median error of 26% against 87 measurements, which misses our mark of 20%.", "Against 26 measured adsorption energies of metal atoms, nearly all on metals, r²SCAN+rVV10's median error is 26% (0.53 eV; always guessing the measured median gives 15%), and it binds too strongly in 21. That misses our mark of 10%.", "A harder search from other starts, begun on another potential, was made for 7 random cases of this sort (1 slower one had not ended, and may do worse). It changed none of 27 barriers by over 0.03 eV, and 1 more had a value in only one of the searches. Rearranged structures are only met by chance, and it met one over 0.1 eV below the usual search's lowest in none of those cases.", "In 4 random cases at steps, one more layer with a finer k-mesh and more vacuum changed barriers by a mean of 0.02 eV (4% of their mean size) and at most 0.05 eV, and adsorption energies by a mean of 0.01 eV (1% or less of their mean size) and at most 0.01 eV. It changed one case's Ehrlich–Schwoebel barriers by more, from +0.09 to -0.06 eV by a hop, and from -0.07 to -0.16 by exchange. Wider terraces weren't tried. "], "meanings": "An adsorption energy is from the clean slab and the free atom, and is negative where the atom binds. The terrace's hop runs along the step, between the first and second rows behind the edge's own. A barrier for descending counts from the lowest site at the brink, or from the terrace's if the brink has none. An Ehrlich–Schwoebel barrier is the descent's saddle less that of the terrace's hop. In an exchange the adatom takes the place of an atom of the edge, and pushes it out to the step's foot. Exchange on the terrace and along the foot isn't covered, though on some (100) faces it is the terrace's easier move.", "doubts": ["Some of these results are doubtful; see the notes after them."], "energies_eV": {"barrier for hopping on the terrace": {"r²SCAN+rVV10": 0.601, "PBEsol": 0.723, "RPBE": 0.581}, "barrier for hopping along the step's foot": {"r²SCAN+rVV10": 0.341, "PBEsol": 0.431, "RPBE": 0.337}, "barrier for descending by a hop": {"r²SCAN+rVV10": 1.017, "PBEsol": 1.191, "RPBE": 0.927}, "Ehrlich–Schwoebel barrier, by a hop": {"r²SCAN+rVV10": 0.465, "PBEsol": 0.544, "RPBE": 0.385}, "barrier for descending by exchange": {"r²SCAN+rVV10": 0.355, "PBEsol": 0.318, "RPBE": 0.229}, "Ehrlich–Schwoebel barrier, by exchange": {"r²SCAN+rVV10": -0.196, "PBEsol": -0.328, "RPBE": -0.313}, "energy at the step's foot, from the terrace": {"r²SCAN+rVV10": -0.546, "PBEsol": -0.602, "RPBE": -0.429}, "adsorption energy at the step's foot": {"r²SCAN+rVV10": -3.426, "PBEsol": -4.101, "RPBE": -2.868}, "adsorption energy in the rearranged structure": {"r²SCAN+rVV10": -3.858}}, "agreement_between_methods": ["The barrier for hopping along the step's foot spans 0.094 eV among these 3 methods, or 25% of their mean size.", "The adsorption energy at the step's foot spans 1.233 eV among these 3 methods, or 36% of their mean size.", "Of descent by a hop and descent by exchange, descent by exchange is lower in r²SCAN+rVV10, PBEsol and RPBE.", "They agree on the sign of each energy that more than one of them gives."], "rates_per_second": {"about": "At 25, 100, 250 and 400 °C, for crossing one copy of that saddle from the site that its barrier counts from, by transition-state theory with no tunnelling or recrossing. Every method takes r²SCAN+rVV10's prefactors, which treat the adatom alone, on a held slab, as a quantum harmonic oscillator. The prefactors haven't been checked against measurements, and an error of 0.1 eV in a barrier changes a rate 49-fold at 25 °C and 5.6-fold at 400 °C.", "hopping on the terrace": {"prefactor": "2.9e12, 2.9e12, 2.9e12, 2.9e12 (from vibrations of 2.7, 2.8 and 3.7 THz at the site, and 2.5 and 3.9 THz across the saddle)", "r²SCAN+rVV10": "2.0e2, 2.2e4, 4.7e6, 9.1e7", "PBEsol": "1.7e0, 5.0e2, 3.1e5, 1.1e7", "RPBE": "4.4e2, 4.1e4, 7.3e6, 1.3e8", "fastest_over_slowest": "2.5e2, 83, 23, 12"}, "hopping along the step's foot": {"prefactor": "2.6e12, 2.6e12, 2.6e12, 2.6e12 (from vibrations of 2.5, 3.3 and 3.6 THz at the site, and 3.0 and 3.9 THz across the saddle)", "r²SCAN+rVV10": "4.5e6, 6.4e7, 1.3e9, 7.2e9", "PBEsol": "1.3e5, 3.9e6, 1.8e8, 1.5e9", "RPBE": "5.2e6, 7.3e7, 1.5e9, 7.8e9", "fastest_over_slowest": "39, 19, 8, 5.1"}, "descending by a hop": {"prefactor": "3.5e12, 3.5e12, 3.5e12, 3.5e12 (from vibrations of 2.8, 2.8 and 3.7 THz at the site, and 2.2 and 3.6 THz across the saddle)", "r²SCAN+rVV10": "2.3e-5, 6.5e-2, 5.6e2, 8.5e4", "PBEsol": "2.6e-8, 2.9e-4, 1.2e1, 4.2e3", "RPBE": "7.6e-4, 1.1e0, 4.1e3, 4.0e5", "fastest_over_slowest": "2.9e4, 3.7e3, 3.5e2, 95"}, "descending by exchange": {"prefactor": "2.9e12, 2.9e12, 2.9e12, 2.9e12 (assumed to be that for hopping on the terrace, so these rates may be tenfold off or more)", "r²SCAN+rVV10": "2.9e6, 4.6e7, 1.1e9, 6.3e9", "PBEsol": "1.2e7, 1.5e8, 2.5e9, 1.2e10", "RPBE": "3.9e8, 2.3e9, 1.8e10, 5.6e10", "fastest_over_slowest": "1.3e2, 50, 16, 8.8"}}, "sites_and_saddles_in_r²SCAN+rVV10": {"terrace site": {"nearest_neighbours_A": "4 Ag at 2.80", "distance_beyond_the_edge's_row_A": -4.28, "height_over_the_edge's_row_A": 1.94, "most_displaced_atom_of_the_slab": "Ag, by 0.07 Å", "adatom's_Bader_charge_e": 0.59, "adatom's_Hirshfeld_moment_muB": 3.33, "cell's_moment_muB": 3.92, "change_in_the_work_function_eV": -0.33, "atoms_around_the_adatom_A": "Nb 0.00 0.00 0.00; Ag -1.49 -1.17 -2.06; Ag 1.49 -1.17 -2.06; Ag -1.49 1.74 -1.61; Ag 1.49 1.74 -1.62; Ag 0.00 0.62 -3.83"}, "saddle on the terrace": {"energy_over_the_terrace_site_eV": 0.601, "nearest_neighbours_A": "1 Ag at 2.69, 1 Ag at 2.70", "distance_beyond_the_edge's_row_A": -4.27, "height_over_the_edge's_row_A": 2.16, "most_displaced_atom_of_the_slab": "Ag, by 0.18 Å", "adatom's_Bader_charge_e": 0.48, "adatom's_Hirshfeld_moment_muB": 3.62, "cell's_moment_muB": 4.22, "change_in_the_work_function_eV": -0.38, "adatom's_rough_share_of_the_motion_along_the_path": 0.93, "atoms_around_the_adatom_A": "Nb 0.00 0.00 0.00; Ag 0.01 -1.18 -2.42; Ag 0.01 1.87 -1.95; Ag -2.82 -1.08 -2.22; Ag -2.82 1.71 -1.78; Ag 2.84 1.70 -1.78; Ag 2.84 -1.10 -2.22"}, "site at the brink": {"energy_over_the_terrace_site_eV": 0.049, "nearest_neighbours_A": "2 Ag at 2.80, 2 Ag at 2.82", "distance_beyond_the_edge's_row_A": -1.4, "height_over_the_edge's_row_A": 1.91, "most_displaced_atom_of_the_slab": "Ag, by 0.07 Å", "adatom's_Bader_charge_e": 0.58, "adatom's_Hirshfeld_moment_muB": 3.36, "cell's_moment_muB": 4.1, "change_in_the_work_function_eV": -0.37, "atoms_around_the_adatom_A": "Nb 0.00 0.00 0.00; Ag -1.49 -1.20 -2.04; Ag 1.49 -1.20 -2.04; Ag -1.48 1.73 -1.66; Ag 1.48 1.73 -1.66; Ag 0.00 0.61 -3.80"}, "saddle of the descent by a hop": {"energy_over_the_terrace_site_eV": 1.066, "nearest_neighbours_A": "2 Ag at 2.73", "distance_beyond_the_edge's_row_A": 0.75, "height_over_the_edge's_row_A": 2.1, "most_displaced_atom_of_the_slab": "Ag, by 0.08 Å", "adatom's_Bader_charge_e": 0.43, "adatom's_Hirshfeld_moment_muB": 3.87, "cell's_moment_muB": 4.49, "change_in_the_work_function_eV": -0.47, "adatom's_rough_share_of_the_motion_along_the_path": 0.95, "atoms_around_the_adatom_A": "Nb 0.00 0.00 0.00; Ag 1.51 -0.42 -2.23; Ag -1.51 -0.42 -2.23; Ag 0.00 1.44 -3.76; Ag 1.44 -3.22 -2.55; Ag -1.44 -3.22 -2.55"}, "saddle of the descent by exchange": {"energy_over_the_terrace_site_eV": 0.405, "nearest_neighbours_A": "1 Ag at 2.67, 1 Ag at 2.71, 1 Ag at 2.80, 1 Ag at 2.93", "distance_beyond_the_edge's_row_A": -1.1, "height_over_the_edge's_row_A": 1.41, "most_displaced_atom_of_the_slab": "Ag, by 1.16 Å, with its neighbours 1 Ag at 2.68, 1 Nb at 2.71, 1 Ag at 2.71, 1 Ag at 2.91 Å", "adatom's_Bader_charge_e": 0.7, "adatom's_Hirshfeld_moment_muB": 3.05, "cell's_moment_muB": 3.79, "change_in_the_work_function_eV": -0.2, "adatom's_rough_share_of_the_motion_along_the_path": 0.41, "atoms_around_the_adatom_A": "Nb 0.00 0.00 0.00; Ag -1.00 -1.83 -1.68; Ag -0.93 2.40 -0.84; Ag 2.09 1.43 -1.19; Ag 1.98 -1.50 -1.55; Ag 0.52 0.24 -3.23; Ag -2.26 0.23 -3.31; Ag -3.63 1.36 -1.18"}, "site at the step's foot": {"energy_over_the_terrace_site_eV": -0.546, "nearest_neighbours_A": "2 Ag at 2.82, 1 Ag at 2.85, 1 Ag at 2.86, 1 Ag at 2.88", "distance_beyond_the_edge's_row_A": 2.91, "height_over_the_edge's_row_A": 0.01, "most_displaced_atom_of_the_slab": "Ag, by 0.09 Å", "adatom's_Bader_charge_e": 0.68, "adatom's_Hirshfeld_moment_muB": 3.07, "cell's_moment_muB": 3.69, "change_in_the_work_function_eV": -0.18, "atoms_around_the_adatom_A": "Nb 0.00 0.00 0.00; Ag -1.49 -1.06 -2.15; Ag 1.50 -1.06 -2.14; Ag -1.46 1.80 -1.67; Ag 1.48 1.79 -1.67; Ag 0.01 -2.85 -0.44; Ag 0.01 0.66 -3.92; Ag -2.86 -2.84 -0.44; Ag 2.87 -2.84 -0.44"}, "saddle along the step's foot": {"energy_over_the_terrace_site_eV": -0.205, "nearest_neighbours_A": "1 Ag at 2.70, 1 Ag at 2.83, 2 Ag at 2.95", "distance_beyond_the_edge's_row_A": 2.64, "height_over_the_edge's_row_A": 0.28, "most_displaced_atom_of_the_slab": "Ag, by 0.27 Å", "adatom's_Bader_charge_e": 0.62, "adatom's_Hirshfeld_moment_muB": 3.26, "cell's_moment_muB": 3.88, "change_in_the_work_function_eV": -0.19, "adatom's_rough_share_of_the_motion_along_the_path": 0.88, "atoms_around_the_adatom_A": "Nb 0.00 0.00 0.00; Ag 0.00 -0.80 -2.57; Ag 0.00 2.07 -1.93; Ag 1.42 -2.50 -0.65; Ag -1.42 -2.50 -0.65; Ag -2.86 -0.69 -2.25; Ag 2.87 -0.69 -2.26; Ag -2.85 2.11 -1.89; Ag 2.86 2.10 -1.89"}, "rearranged structure": {"energy_over_the_terrace_site_eV": -0.978, "nearest_neighbours_A": "2 Ag at 2.86, 1 Ag at 2.89, 3 Ag at 2.91, 1 Ag at 2.92, 1 Ag at 2.93", "distance_beyond_the_edge's_row_A": -0.0, "height_over_the_edge's_row_A": 0.07, "most_displaced_atom_of_the_slab": "Ag, by 2.90 Å, with its neighbours 1 Ag at 2.76, 1 Ag at 2.77, 1 Ag at 2.81, 1 Ag at 2.82, 1 Nb at 2.91 Å", "adatom's_Bader_charge_e": 0.83, "adatom's_Hirshfeld_moment_muB": 2.54, "cell's_moment_muB": 3.17, "change_in_the_work_function_eV": -0.03, "atoms_around_the_adatom_A": "Nb 0.00 0.00 0.00; Ag -1.44 -1.05 -2.23; Ag 1.44 -1.05 -2.23; Ag 0.00 -2.85 -0.45; Ag 0.00 2.89 0.34; Ag -2.91 0.04 -0.05; Ag 2.91 0.04 -0.04; Ag 1.49 1.82 -1.73; Ag -1.49 1.83 -1.73; Ag -2.86 -2.78 -0.45; Ag 2.86 -2.78 -0.44; Ag 0.00 0.72 -3.98"}}, "clean_surface": {"work_function_eV": {"r²SCAN+rVV10": 4.22, "PBEsol": 4.33, "RPBE": 3.98}}, "free_atom": {"moment_muB": {"r²SCAN+rVV10": 5.0, "PBEsol": 5.0, "RPBE": 5.0}, "has_fractional_occupations_in": ["PBEsol"]}, "notes_on_the_results": {"doubts": ["The search met a structure in which the atom has gone beneath the surface, or displaced or reacted with its atoms, and which is 0.43 eV lower in r²SCAN+rVV10. So any barriers are those of a metastable adatom. In r²SCAN+rVV10 that structure is the exchange's end."]}, "run_times": ["r²SCAN+rVV10 relaxation of a bulk metal in the DFT code (1 atoms): 8 s on 8 vCPUs (AMD EPYC).", "r²SCAN+rVV10 relaxation of a clean slab (80 atoms): 482 s on 16 vCPUs (AMD EPYC).", "search for sites and paths on the learned potential PET-MAD-S v1.6.0 (81 atoms): 356 s on 8 vCPUs (Intel Xeon).", "r²SCAN+rVV10 single points that steer the search in the DFT code, 8 runs (81 atoms): 16 to 37 s each on one H100.", "search for sites and paths on the learned potential PET-OMat-S v1.0.0, corrected to the DFT points so far, 3 runs (81 atoms): 105 to 292 s each on 8 vCPUs (AMD EPYC, Intel Xeon).", "r²SCAN+rVV10 points that settle a minimum, and its search for lower states, in the DFT code, 4 runs (81 atoms): 42 to 47 s each on one H100.", "r²SCAN+rVV10 points that settle a saddle, and its search for lower states, in the DFT code, 4 runs (81 atoms): 52 to 85 s each on one H100.", "r²SCAN+rVV10 single point of a clean slab, with the search for lower states, in the DFT code (80 atoms): 451 s on 16 vCPUs (AMD EPYC).", "r²SCAN+rVV10 states of a free atom in the DFT code (1 atoms): 89 s on 8 vCPUs (AMD EPYC).", "r²SCAN+rVV10 single points for the adatom's vibrations in the DFT code, 6 runs (81 atoms): 45 to 108 s each on one H100.", "PBEsol relaxation of a bulk metal in the DFT code (1 atoms): 8 s on 8 vCPUs (AMD EPYC).", "PBEsol relaxation of a clean slab, 2 runs (80 atoms): 33 to 220 s each on 16 vCPUs (AMD EPYC).", "PBEsol single point of a clean slab, with the search for lower states, in the DFT code (80 atoms): 230 s on 16 vCPUs (AMD EPYC).", "PBEsol states of a free atom in the DFT code (1 atoms): 28 s on 8 vCPUs (AMD EPYC).", "PBEsol points that settle a minimum, and its search for lower states, in the DFT code, 3 runs (81 atoms): 31 to 39 s each on one H100.", "PBEsol points that settle a saddle, and its search for lower states, in the DFT code, 4 runs (81 atoms): 38 to 53 s each on one H100.", "RPBE relaxation of a bulk metal in the DFT code (1 atoms): 8 s on 8 vCPUs (AMD EPYC).", "RPBE relaxation of a clean slab, 2 runs (80 atoms): 33 to 305 s each on 16 vCPUs (AMD EPYC).", "RPBE single point of a clean slab, with the search for lower states, in the DFT code (80 atoms): 247 s on 16 vCPUs (AMD EPYC).", "RPBE states of a free atom in the DFT code (1 atoms): 17 s on 8 vCPUs (AMD EPYC).", "RPBE points that settle a minimum, and its search for lower states, in the DFT code, 3 runs (81 atoms): 36 to 48 s each on one H100.", "RPBE points that settle a saddle, and its search for lower states, in the DFT code, 4 runs (81 atoms): 45 to 52 s each on one H100."]}